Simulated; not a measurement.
{"film": "amorphous In–Zn oxide (In:Zn = 2:1)", "defect": "a proton", "series": "Protons in whole cells of amorphous In–Ga–Zn oxides, from film to film", "method": "Plane-wave PAW DFT in our DFT code, at the one k-point (¼, ¼, ¼) and at the film's own fixed lattice. r²SCAN found the structures, with the middle of a smooth cutoff at 330 eV in the searches and then at 540 eV. HSE06, DD-PBE0 and HISS are single points at those structures, at 510 eV. DD-PBE0 has 1/ε∞ = 0.246 of exact exchange, by the film's calculated ε∞, and HISS is a double range-separated hybrid. An even number of electrons was relaxed without spin, and then tested for a lower magnetic state in r²SCAN, but not in the hybrids. \"HSE06, relaxed\" has each structure converged again in HSE06. The search alone was at the k-point (½, ½, ½). A site is named by the metals about its O in the perfect film. The proton was relaxed from three starts on every O, and from more on the lower ones, with no anneal of the film. The hydride was relaxed in holes throughout the cell, and again about the lowest. A minimum or a hop wasn't kept if its atoms that move over 0.5 Å are 20 or more, and form a chain across the cell, and so join their own images. A glass can relax for good when it's disturbed. So at low or limiting minima the defect was undone and the film relaxed, and any gain of over 0.05 eV was added back there, and at each minimum that is nearer to that film than to the first. That test can miss a gain, so a low site may still owe some of its depth to one. It can also find a gain that a form hadn't taken, which puts that form too high. H⁻ was also searched at a few single sites of the same cell, at (¼, ¼, ¼) and with its hops. The lowest of those forms count too where, after tests for a chain and for a gain, they lie clearly under the others in r²SCAN or in a hybrid's single point. At −1, H was also searched throughout the cell as a hydroxyl beside two electrons that metals trap, mostly by drawing two metals together as the O between them made way. That search was at (¼, ¼, ¼), and passed over any form whose undoing left the glass itself lower. Each such form has its own correction for images. It had no hops, so how fast it arises is unknown. The table's energies are r²SCAN single points at 540 eV on the search's structures. An O's lowest minimum may also be one that the search for hops came upon, and the low sites were searched hardest. The cell's lowest were relaxed again at 540 eV. A linear fit of ours, of the hybrids' energies to interatomic distances, then picked any further minima of charge +1 that a hybrid might put under the lowest, and up to three of those were converged too. One was passed over if it lay in another relaxed film, or if its own or a neighbour's undoing showed a gain in r²SCAN, or by that fit one of over half its depth in a hybrid. No value is the fit's. A formation energy has the Fermi level at the same method's conduction edge, with the atoms at rest, counts O from ½O₂ and H from ½H₂, and has Kumagai and Oba's correction for a charge's images, as the mean over the cell's converged structures at that charge. The level is the Fermi level at which the lowest forms that were found at the two charges tie, wherever they lie in the cell. It's counted from that edge, so one in the gap is negative. Lengths, charges and harmonic wavenumbers are r²SCAN's. In, Ga and Zn count as bonded to O within 2.65, 2.35 and 2.5 Å, and to H within 2.45, 2.2 and 2.25. A bond to O is broken or made if it passes that by 0.15 Å on both sides.", "film's_making": "The film is modelled by 8 cubic, periodic and stoichiometric cells of 168 atoms, with no surface and no hydrogen of their own. A learned potential cooled each from a melt, at 30 K/ps from 1,900 to 700 K, at no pressure. Most compositions were cooled more slowly, but those like this one then tend to crystallise. r²SCAN relaxed the cells to zero pressure, though a cube keeps a shear stress of about 1 GPa, and aged them: it put a vacancy (neutral, and +2) or a proton at each O, or a hydride beside each metal atom, relaxed, undid that and relaxed again, and kept any form that was over 0.04 eV lower with no O–O or metal–metal bond. A wider search can still find lower ones. A sputtered or ALD film isn't made so, and its structure may differ.", "known_errors": "In six cells of different compositions, r²SCAN's search for the proton went on with more starts at every O and about 70% more hops, which lowered the lowest site in one, by 0.06 eV. An anneal by a learned potential, of 32 ps at up to 900 K, then led to a deeper site in two, by 0.12 and 0.18 eV (9 and 15% of the long-range barrier), or in all six, by up to 0.5, if changes that span the cell count. None of those cells was of lowered density. Some of a site's depth in a hybrid may be a gain of the film's that r²SCAN lacks. The remaining tests were of defects at single sites in such films. Forms in five compositions were relaxed again in cells eight times as large, in r²SCAN at the lower cutoff and with no new search. Some bare vacancies then gave their electrons to the band, and fell by 0.4 to 1.5 eV (30% of r²SCAN's gap or more), so the small cell can hold forms that a film wouldn't. They were all three neutral ones whose filled level lay within 0.3 eV of the conduction edge, three of 13 from there to 0.7, and seven of nine at +1 within 0.6, but none of 13 deeper forms. With electrons kept at the defect, 39 levels moved by 0.05 eV (root mean square; 4% of that gap), and 81 formation energies by 0.06, but 20 others, in which more than five atoms move over 0.5 Å, by 0.18 (15%). At the same structures, 16 r²SCAN levels differed in VASP by 0.04 eV, and 40 formation energies by 0.07 (root mean squares; 3 and 5% of the gap). From each method's conduction edge, 29 levels lay on average 0.57 eV higher in r²SCAN than in the RPA with G₀W₀'s edge, and 0.40 higher in HSE06 (19 and 14% of G₀W₀'s gap). DD-PBE0's and HISS's differed from the RPA's by 2 and 5% of it (root mean squares), though their gaps are 17% wider. Those tests were made before the hydroxyl was searched at −1. With about twice the starts its energy stayed within 0.05 eV at 17 of 24 sites, fell at six, by up to 0.3 eV (about 25% of r²SCAN's gap), and rose at one, by 0.4. A site then also starts from the whole cell's other minima, which lowered about one in eight, by a median of 0.3 eV and up to 1.2. Others may be missed by as much. In cells eight times as large, 20 forms with two electrons trapped beside one H were relaxed again too. Five of the nine whose filled level lay over r²SCAN's conduction edge or within 0.3 eV of it gave them to the band, but none of 11 deeper ones. With their electrons kept, their levels moved by 0.05 eV (root mean square; 3% of r²SCAN's gap). With the hydroxyl, 13 r²SCAN levels differed in VASP by 0.02 eV (2% of the gap), and 11 lay on average 0.57 eV over the RPA's, HSE06's 0.36 over, DD-PBE0's 0.04 under and HISS's 0.06 over (19, 12, 1 and 2% of G₀W₀'s gap). The correction for images puts its whole charge at the H, which by a model of two point charges lowers its level by about 0.02 eV.", "lab_check": "We found no measured thermodynamic level or formation energy of this defect in an amorphous film, so those and their trends with composition are unchecked. r²SCAN and HSE06 make H a shallow donor in crystalline ZnO, In₂O₃ and β-Ga₂O₃, as H or muonium is observed to be, while DD-PBE0 and HISS put its (+1/−1) level 0.3 eV under β-Ga₂O₃'s conduction edge. In dense amorphous InGaZnO₄ each method makes the lowest H⁺ stabler than the lowest H⁻ up to the conduction edge, in all eight cells, and in HSE06 no neutral atom was stable at any of 58 sites, as measured carriers and muons imply. A hydroxyl beside two trapped electrons, which was searched after that check, is stabler than the cell's lowest H⁺ at the edge in one of them in DD-PBE0 and HISS, and in none in r²SCAN or HSE06. With no bar set, H⁻'s filled level there (at the 50 or so sites where it stood out from the valence band) was on average 27% shallower in HSE06 than a measured state that grows with H but may be OH's, and 3 to 6% deeper in HISS and DD-PBE0. Five of hydrogen's harmonic wavenumbers in crystalline ZnO and In₂O₃ were 5.3% from measured ones in r²SCAN (root mean square, with the stretches' anharmonicity taken out), which just misses our bar of 5%. HSE06's gap of amorphous InGaZnO₄ is 21% under measured ones, and DD-PBE0's and HISS's are 8 to 9% over.", "cell": {"name": "cell 7", "atoms": "In48 Zn24 O96", "side_Å": 13.01, "film's_density_g/cm³": 6.48, "defects_per_cm³": "5e+20"}, "table_in_r²SCAN": {"columns": "the O and its metals; and at its lowest minimum, H's distances to that O and to the next in Å, the furthest move of an atom of the film in Å, and the energy. Energies are in eV, over the table's lowest.", "rows": ["72 InZn3 0.990 1.85 1.4 0.58", "73 In4 0.969 2.50 1.4 0.63", "74 In3 1.018 1.57 0.8 0.32", "75 In2Zn2 0.972 2.10 0.7 1.22", "76 In3Zn 0.975 2.30 1.1 1.00", "77 In2Zn2 0.991 1.83 0.4 1.32", "78 In3Zn 0.982 1.81 0.5 0.98", "79 In4 1.038 1.53 0.6 1.55", "80 In2Zn2 0.986 1.81 1.7 0.11", "81 In4 0.970 2.28 0.3 1.47", "82 In4 0.984 1.92 0.3 0.98", "83 In3 0.995 1.78 0.2 0.19", "84 In3Zn 0.969 2.23 0.6 0.75", "85 In3Zn 0.974 2.03 0.7 0.79", "86 In4 1.021 1.55 0.4 0.63", "87 In3Zn 1.003 1.67 0.4 1.62", "88 In2Zn2 0.969 2.39 0.5 0.60", "89 In2Zn 0.975 2.04 0.3 0.29", "90 In3Zn 0.976 2.35 1.7 0.45", "91 In3Zn 0.984 1.99 0.9 0.83", "92 In3Zn 1.000 1.63 0.6 0.72", "93 In2Zn2 0.978 2.19 1.7 0.52", "94 In3Zn 1.006 1.67 1.4 0.81", "95 InZn3 0.991 1.92 0.4 0.58", "96 In2Zn2 0.981 1.80 0.5 0.59", "97 In4 0.989 1.72 0.5 1.35", "98 In3Zn 0.977 1.94 0.4 0.94", "99 In3 1.011 1.60 0.3 0.01", "100 In3 1.002 1.72 0.5 0.56", "101 In2Zn2 1.011 1.64 0.5 1.24", "102 InZn3 0.986 1.83 0.6 0.80", "103 In3Zn 1.028 1.55 0.9 0.99", "104 In2Zn2 0.987 1.89 0.8 0.54", "105 In2Zn2 1.077 1.36 0.7 0.73", "106 In2Zn 0.986 1.88 0.4 0.90", "107 In2Zn2 0.980 1.92 0.4 1.49", "108 In2Zn2 1.040 1.48 1.3 0.47", "109 In2Zn2 0.989 1.75 0.8 0.82", "110 In2Zn2 0.970 1.96 0.5 0.43", "111 In3Zn 0.986 1.90 0.6 1.39", "112 In2Zn2 0.985 2.17 1.8 0.97", "113 InZn2 0.988 1.71 0.8 0.25", "114 In4 0.984 1.90 1.8 0.75", "115 In2Zn 0.969 2.46 1.5 0.30", "116 In2Zn2 0.982 1.72 0.5 1.01", "117 In3Zn 1.014 1.64 0.7 0.60", "118 In4 0.995 1.84 0.5 1.47", "119 In3Zn 0.994 1.75 1.1 0.32", "120 In2Zn2 0.973 2.52 0.7 1.76", "121 In2Zn 0.971 2.74 0.2 0.85", "122 In3Zn 1.005 1.62 0.6 0.33", "123 In3Zn 1.001 1.71 0.7 0.88", "124 In3 0.972 2.21 0.2 0.43", "125 In3 0.975 2.27 1.4 0.60", "126 In2Zn2 0.996 1.71 0.8 0.28", "127 In4 0.967 2.62 0.7 1.31", "128 In2Zn2 0.977 2.14 1.2 0.00", "129 In3Zn 1.030 1.57 0.5 1.39", "130 In3Zn 0.970 2.34 0.8 0.67", "131 In4 0.987 1.97 0.7 1.48", "132 In4 1.032 1.53 0.4 0.70", "133 In2Zn2 0.974 2.15 0.7 1.01", "134 In3Zn 1.044 1.45 0.4 0.90", "135 In3 0.996 1.80 0.8 0.36", "136 In2Zn2 0.973 2.10 0.6 0.75", "137 In3Zn 0.993 1.76 0.4 0.69", "138 In3Zn 0.968 2.16 0.4 1.11", "139 In4 0.999 1.84 0.6 1.25", "140 In3 1.080 1.41 0.8 0.56", "141 In3Zn 0.994 1.75 0.4 0.46", "142 InZn3 1.055 1.47 0.4 0.19", "143 In3 0.975 2.32 0.3 0.44", "144 In2Zn2 0.983 2.12 1.0 1.16", "145 In2Zn2 0.970 2.31 0.7 1.16", "146 In2Zn 1.044 1.47 0.8 1.09", "147 In3Zn 0.992 1.74 0.5 0.17", "148 InZn2 1.002 1.62 1.0 0.57", "149 In3 0.973 2.29 0.2 0.98", "150 InZn3 1.022 1.58 0.7 0.26", "152 In2Zn2 1.013 1.67 0.4 0.59", "153 In4 0.993 1.75 0.7 0.63", "154 In2Zn2 1.008 1.60 0.9 0.92", "155 In3Zn 1.024 1.58 1.1 0.68", "156 In2Zn2 0.978 1.95 0.7 0.61", "157 In4 1.007 1.57 0.4 0.75", "158 In3Zn 0.974 2.25 1.7 0.51", "159 In3Zn 0.985 1.98 0.7 0.72", "160 In3 0.995 1.71 0.4 0.80", "161 In2Zn2 0.977 2.03 0.7 1.15", "162 In3Zn 1.037 1.49 1.0 0.85", "163 In4 0.993 1.70 0.4 1.22", "164 In3Zn 0.971 2.33 0.5 1.04", "165 In3 0.973 2.31 0.7 0.78", "166 In3Zn 1.017 1.54 0.6 0.71", "167 In4 0.977 1.97 0.6 1.08"], "mean_eV": 0.79, "standard_deviation_eV": 0.39, "mean_by_metals_eV": {"InZn3": "0.48 at 5 sites", "In3": "0.50 at 12 sites", "In2Zn": "0.69 at 5 sites", "In3Zn": "0.80 at 29 sites", "In2Zn2": "0.82 at 26 sites", "In4": "1.08 at 16 sites"}}, "O_on_which_no_minimum_was_kept": {"In3": 1}, "cell's_gap_eV": {"r²SCAN": 0.91, "HSE06": 1.94, "DD-PBE0": 2.59, "HISS": 2.83, "HSE06, relaxed": 2.01}, "lowest_at_charge_+1": [{"site": "O 128 (In2Zn2)", "its_metals_in_the_perfect_film_(and_how_many_O_each_has)": "Zn at 2.01 Å (4 O), Zn at 2.02 Å (5 O), In at 2.12 Å (5 O), In at 2.38 Å (6 O)", "hydrogen_is": "a hydroxyl", "hydrogen": [{"nearest_O_Å": 0.976, "next_O_Å": 2.14, "between_those_O_Å": 2.95, "nearest_O's_metals": "Zn at 2.11 Å (4 O), In at 2.14 Å (5 O), In at 2.35 Å (6 O)", "Bader_charge_e": 0.61}], "H's_wavenumbers_cm⁻¹": [3560, 994, 678], "film's_change": {"furthest_move": "O by 1.25 Å", "move_over_0.5_Å": "2 O, 2 In and 2 Zn", "bonds_broken": "1 In–O and 3 Zn–O", "bonds_made": "4 In–O and 1 Zn–O"}, "atoms_within_3.5_Å_xyz": "H 0.00 0.00 0.00; O 0.87 -0.34 -0.27; O -1.97 -0.71 0.42; O -0.06 1.12 2.04; Zn 0.56 -1.56 -1.96; In 1.90 1.06 -1.52; O -0.11 1.14 -2.50; In 1.34 -2.25 1.03; In -1.45 -0.62 2.40; Zn 0.77 2.63 1.12; O 0.12 -2.99 -0.62; O -0.03 -2.13 2.53; In -2.04 -2.51 -0.73; O -1.21 -1.73 -2.79", "formation_energy_eV": {"r²SCAN": -1.62, "HSE06": -1.38, "DD-PBE0": -1.1, "HISS": -1.02, "HSE06, relaxed": -1.39}}, {"site": "O 99 (In3)", "its_metals_in_the_perfect_film_(and_how_many_O_each_has)": "In at 2.09 Å (6 O), In at 2.12 Å (6 O), In at 2.12 Å (6 O)", "hydrogen_is": "a hydroxyl", "hydrogen": [{"nearest_O_Å": 1.011, "next_O_Å": 1.6, "between_those_O_Å": 2.59, "nearest_O's_metals": "In at 2.22 Å (6 O), In at 2.26 Å (6 O), In at 2.29 Å (6 O)", "Bader_charge_e": 0.62}], "H's_wavenumbers_cm⁻¹": [2828, 1252, 1071], "film's_change": {"furthest_move": "O by 0.35 Å"}, "atoms_within_3.5_Å_xyz": "H 0.00 0.00 0.00; O 0.72 -0.40 0.59; O -1.23 0.28 -0.98; In 0.25 -2.49 -0.12; Zn 0.12 0.17 -2.58; In 0.54 0.98 2.34; Zn -2.51 0.64 0.60; In 2.47 -0.55 -0.88; O 0.91 -1.46 -2.05; O 1.59 1.27 -1.81; O -1.46 1.70 1.83; Zn 1.01 2.78 -0.72; O 1.06 2.70 1.22; O -1.78 -2.63 -0.37; Zn -2.34 -1.32 -1.83; In -2.08 1.96 -1.91", "formation_energy_eV": {"r²SCAN": -1.61, "HSE06": -1.49, "DD-PBE0": -1.2, "HISS": -1.16, "HSE06, relaxed": -1.44}}, {"site": "O 80 (In2Zn2)", "its_metals_in_the_perfect_film_(and_how_many_O_each_has)": "Zn at 2.04 Å (4 O), In at 2.14 Å (5 O), Zn at 2.16 Å (5 O), In at 2.24 Å (6 O)", "hydrogen_is": "a hydroxyl", "hydrogen": [{"nearest_O_Å": 0.985, "next_O_Å": 1.81, "between_those_O_Å": 2.73, "nearest_O's_metals": "In at 2.17 Å (6 O), In at 2.27 Å (5 O)", "Bader_charge_e": 0.6}], "H's_wavenumbers_cm⁻¹": [3328, 1041, 901], "film's_change": {"furthest_move": "Zn by 1.69 Å", "move_over_0.5_Å": "2 Zn and 3 O", "bonds_broken": "4 Zn–O", "bonds_made": "2 Zn–O"}, "atoms_within_3.5_Å_xyz": "H 0.00 0.00 0.00; O -0.33 -0.08 0.93; O 0.08 -0.49 -1.74; Zn -1.38 -1.46 -1.12; In 0.69 1.47 2.06; In -2.44 0.74 1.07; O 1.35 2.56 0.29; O 1.92 -2.18 0.31; In 1.94 -1.48 -1.76; In 0.28 -2.62 1.63; O -2.98 -0.94 -0.02; O -1.20 -3.03 0.11; O 2.76 0.61 1.69; Zn 0.54 2.90 -1.54; O -1.41 2.36 1.91", "formation_energy_eV": {"r²SCAN": -1.51, "HSE06": -1.42, "DD-PBE0": -1.13, "HISS": -1.18, "HSE06, relaxed": -1.37}}], "lowest_H⁻_at_charge_−1,_from_168_starts": [{"hydrogen_is": "H on metal", "hydrogen": [{"nearest_O_Å": 2.717, "its_metals": "Zn at 1.62 Å (3 O), Zn at 1.67 Å (3 O)", "Bader_charge_e": -0.4}], "H's_wavenumbers_cm⁻¹": [1567, 1270, 437], "film's_change": {"furthest_move": "Zn by 1.80 Å", "move_over_0.5_Å": "4 Zn, 1 In and 5 O", "bonds_broken": "2 In–O and 5 Zn–O", "bonds_made": "2 In–O and 1 Zn–O"}, "atoms_within_3.5_Å_xyz": "H 0.00 0.00 0.00; Zn 0.34 -1.56 0.31; Zn -0.54 0.01 -1.58; O -0.81 1.93 -1.74; O 0.61 -1.55 2.21; In 1.13 2.46 -0.96; O -2.13 -1.05 -1.78; O 0.58 -1.16 -2.69; O 2.62 1.02 -1.04; O 1.17 2.48 1.26; O 1.84 -2.53 -0.45; O -1.10 -2.98 0.42; In 2.84 -1.01 -1.45; O -1.55 1.08 2.95", "formation_energy_eV": {"r²SCAN": 0.89, "HSE06": 0.72, "DD-PBE0": 0.42, "HISS": 0.1, "HSE06, relaxed": 0.65}, "notes": ["It came from the search at a single site, whose runs are in that one's record.", "The film doesn't go back once this form is undone, but in r²SCAN stays 0.23 eV over where it began, which could hide a gain of its own."]}, {"hydrogen_is": "H on metal", "hydrogen": [{"nearest_O_Å": 2.478, "its_metals": "Zn at 1.56 Å (3 O), Zn at 2.08 Å (4 O)", "Bader_charge_e": -0.41}], "H's_wavenumbers_cm⁻¹": [1757, 664, 456], "film's_change": {"furthest_move": "Zn by 1.84 Å", "move_over_0.5_Å": "2 Zn, 1 In and 2 O", "bonds_broken": "1 In–O and 3 Zn–O", "bonds_made": "1 In–O and 1 Zn–O"}, "atoms_within_3.5_Å_xyz": "H 0.00 0.00 0.00; Zn 0.22 -1.45 0.52; Zn -0.83 0.29 -1.89; O -0.94 2.01 -1.10; In 1.01 2.42 -0.51; O 0.32 -1.12 -2.53; O -2.27 -0.99 -1.39; O 2.57 1.06 -0.71; O 0.60 -1.53 2.44; O 1.75 -2.52 -0.14; In 2.77 -0.97 -1.02; O 1.09 2.51 1.71; O -1.15 -2.95 0.75", "formation_energy_eV": {"r²SCAN": 1.06, "HSE06": 0.9, "DD-PBE0": 0.6, "HISS": 0.31, "HSE06, relaxed": 0.65}, "notes": ["Converging it again in HSE06 moved an atom by 0.7 Å, to another structure, whose energy is the one given."]}, {"hydrogen_is": "H on metal", "hydrogen": [{"nearest_O_Å": 2.477, "its_metals": "In at 1.78 Å (4 O), Zn at 1.94 Å (4 O)", "Bader_charge_e": -0.43}], "H's_wavenumbers_cm⁻¹": [1628, 782, 498], "film's_change": {"furthest_move": "O by 0.85 Å", "move_over_0.5_Å": "1 O", "bonds_broken": "1 In–O and 1 Zn–O", "bonds_made": "2 In–O and 1 Zn–O"}, "atoms_within_3.5_Å_xyz": "H 0.00 0.00 0.00; In 1.33 1.18 -0.01; Zn -1.21 -0.33 1.48; O -2.41 -0.57 -0.11; O 0.05 0.61 2.63; In -1.36 -1.99 -1.53; O 2.63 -0.13 -1.37; O 0.62 -2.69 -1.17; O 1.00 2.12 -1.88; O -0.20 -0.78 -2.94; Zn 0.57 -2.90 0.79; O -1.16 -2.31 1.72; Zn 1.58 -1.40 -2.32; O -1.90 2.47 0.62; O 2.78 0.70 1.41; In -2.82 1.38 -0.94; O 2.12 -2.03 1.49; O 1.01 3.22 0.80", "formation_energy_eV": {"r²SCAN": 1.16, "HSE06": 1.12, "DD-PBE0": 0.82, "HISS": 0.82, "HSE06, relaxed": 1.08}}], "level_(+1/−1)_with_H⁻_alone_at_−1,_from_the_conduction_edge_eV": {"r²SCAN": 1.25, "HSE06": 1.1, "DD-PBE0": 0.81, "HISS": 0.64, "HSE06, relaxed": 1.04}, "methods_agree_on_its_sign": true, "lowest_hydroxyls_beside_two_trapped_electrons_at_charge_−1,_from_405_starts": [{"hydrogen_is": "a hydroxyl", "hydrogen": [{"nearest_O_Å": 0.976, "next_O_Å": 2.01, "between_those_O_Å": 2.98, "nearest_O's_metals": "Zn at 1.98 Å (5 O), Zn at 2.19 Å (5 O), In at 2.28 Å (4 O)", "Bader_charge_e": 0.6}], "trapped_electrons": {"of_the_highest_filled_level": "In with 4 O has 23% (and gains 0.68 e), Zn with 3 O has 18% (and gains 0.40 e)", "closest_of_those_metals": "In–Zn at 2.56 Å, against 2.81 in the perfect film"}, "H's_wavenumbers_cm⁻¹": [3517, 932, 850], "film's_change": {"furthest_move": "O by 2.77 Å", "move_over_0.5_Å": "6 O, 1 In and 3 Zn", "bonds_broken": "3 In–O and 6 Zn–O", "bonds_made": "4 In–O and 4 Zn–O"}, "atoms_within_3.5_Å_xyz": "H 0.00 0.00 0.00; O 0.44 0.81 -0.31; O -0.87 -1.77 0.39; O 1.07 -0.22 2.14; Zn 1.75 1.46 1.01; O -1.96 0.16 -1.70; Zn -0.60 1.50 -2.11; In 2.21 0.10 -1.55; In -2.83 -0.99 -0.13; In -0.32 -1.85 2.35; O 0.51 0.19 -3.02; Zn -1.01 -1.17 -2.93; O -2.91 0.01 1.82; Zn -0.03 0.91 3.37", "formation_energy_eV": {"r²SCAN": 0.55, "HSE06": 0.29, "DD-PBE0": 0.0, "HISS": -0.24, "HSE06, relaxed": 0.22}, "notes": ["Here, in r²SCAN, the highest filled level lies over the conduction edge or within 0.3 eV of it, so in a larger cell the band may take its electrons.", "Converging it again in HSE06 moved an atom by 0.7 Å, to another structure, whose energy is the one given.", "It came from the search at a single site, whose runs are in that one's record.", "The film doesn't go back once this form is undone, but in r²SCAN stays 1.02 eV over where it began, which could hide a gain of its own."]}, {"hydrogen_is": "a hydroxyl", "hydrogen": [{"nearest_O_Å": 0.976, "next_O_Å": 1.94, "between_those_O_Å": 2.83, "nearest_O's_metals": "Zn at 2.00 Å (4 O), Zn at 2.08 Å (5 O), In at 2.30 Å (6 O)", "Bader_charge_e": 0.57}], "trapped_electrons": {"of_the_highest_filled_level": "In with 3 O has 19% (and gains 0.69 e), In with 4 O has 12% (and gains 0.45 e)", "closest_of_those_metals": "In–In at 2.77 Å, against 3.48 in the perfect film"}, "H's_wavenumbers_cm⁻¹": [3500, 962, 809], "film's_change": {"furthest_move": "O by 3.39 Å", "move_over_0.5_Å": "4 O and 2 In", "bonds_broken": "5 In–O and 2 Zn–O", "bonds_made": "4 In–O and 3 Zn–O"}, "atoms_within_3.5_Å_xyz": "H 0.00 0.00 0.00; O 0.46 -0.23 0.83; O -0.01 0.33 -1.91; Zn 1.91 1.15 0.83; Zn 0.71 -2.29 0.80; In -2.59 0.68 -0.05; O 0.60 2.62 0.69; In 1.96 -0.62 -1.93; In -0.46 -0.41 2.93; In -0.14 2.39 -1.90; O -1.89 1.11 2.15; O 2.02 -2.23 -0.61; In -2.29 -2.05 0.32; O -1.09 -2.18 2.02; O 3.14 0.47 -0.54; O -0.69 -3.30 -0.46", "formation_energy_eV": {"r²SCAN": 0.83, "HSE06": 0.72, "DD-PBE0": 0.42, "HISS": 0.43, "HSE06, relaxed": 0.69}, "notes": ["The film doesn't go back once this form is undone, but in r²SCAN stays 1.80 eV over where it began, which could hide a gain of its own."]}, {"hydrogen_is": "a hydroxyl", "hydrogen": [{"nearest_O_Å": 0.993, "next_O_Å": 1.71, "between_those_O_Å": 2.69, "nearest_O's_metals": "Zn at 1.93 Å (4 O), In at 2.09 Å (5 O)", "Bader_charge_e": 0.62}], "trapped_electrons": {"of_the_highest_filled_level": "In with 3 O has 20% (and gains 0.70 e), In with 5 O has 10% (and gains 0.31 e)", "closest_of_those_metals": "In–In at 2.78 Å, against 3.17 in the perfect film"}, "H's_wavenumbers_cm⁻¹": [3098, 1185, 813], "film's_change": {"furthest_move": "O by 2.19 Å", "move_over_0.5_Å": "5 O, 2 Zn and 1 In", "bonds_broken": "4 In–O and 3 Zn–O", "bonds_made": "6 In–O and 2 Zn–O"}, "atoms_within_3.5_Å_xyz": "H 0.00 0.00 0.00; O -0.48 0.38 -0.79; O 0.98 -0.84 1.12; Zn 0.52 -2.40 -0.15; Zn -1.96 1.52 -0.32; In 0.43 0.05 -2.64; In 2.67 -0.40 0.02; Zn 1.03 0.67 2.47; O 1.60 2.06 1.14; O 0.38 -2.10 -2.29; Zn -2.71 -1.40 -0.79; O -1.44 -2.78 -0.63; O -3.29 0.21 0.22; O -1.74 2.84 1.03", "formation_energy_eV": {"r²SCAN": 0.91, "HSE06": 0.78, "DD-PBE0": 0.49, "HISS": 0.58, "HSE06, relaxed": 0.76}, "notes": ["Here, in r²SCAN, the highest filled level lies over the conduction edge or within 0.3 eV of it, so in a larger cell the band may take its electrons.", "The film doesn't go back once this form is undone, but in r²SCAN stays 1.38 eV over where it began, which could hide a gain of its own."]}, {"hydrogen_is": "a hydroxyl", "hydrogen": [{"nearest_O_Å": 0.966, "next_O_Å": 2.93, "between_those_O_Å": 3.03, "nearest_O's_metals": "Zn at 2.00 Å (4 O), Zn at 2.13 Å (5 O), In at 2.22 Å (5 O)", "Bader_charge_e": 0.56}], "trapped_electrons": {"of_the_highest_filled_level": "In with 4 O has 21% (and gains 0.60 e)"}, "H's_wavenumbers_cm⁻¹": [3718, 725, 623], "film's_change": {"furthest_move": "O by 1.52 Å", "move_over_0.5_Å": "3 O and 1 In", "bonds_broken": "1 In–O and 2 Zn–O", "bonds_made": "4 In–O and 2 Zn–O"}, "atoms_within_3.5_Å_xyz": "H 0.00 0.00 0.00; O 0.77 -0.11 -0.58; Zn 0.21 -0.78 -2.38; Zn 2.33 -1.17 0.41; In 2.00 1.70 -0.92; In -1.94 1.78 -1.14; O -1.42 -1.75 -1.88; O 1.86 1.89 1.27; O -1.28 2.63 0.89; O 1.38 -1.97 1.92; O -0.89 0.54 3.01; Zn -2.58 0.15 1.90; Zn 0.36 -0.86 3.17; In 0.06 2.41 2.48; O -2.48 -1.75 1.70", "formation_energy_eV": {"r²SCAN": 0.94, "HSE06": 1.01, "DD-PBE0": 0.77, "HISS": 1.09, "HSE06, relaxed": 0.94}, "notes": ["Here, in r²SCAN, HSE06, HISS and relaxed HSE06, the highest filled level lies over the conduction edge or within 0.3 eV of it, so in a larger cell the band may take its electrons.", "The film doesn't go back once this form is undone, but in r²SCAN stays 0.10 eV over where it began, which could hide a gain of its own."]}], "that_level_with_the_lower_of_H⁻_and_a_hydroxyl_beside_two_trapped_electrons_eV": {"r²SCAN": 1.08, "HSE06": 0.89, "DD-PBE0": 0.6, "HISS": 0.47, "HSE06, relaxed": 0.83}, "methods_agree_on_that_one's_sign": true, "note_on_it": "In r²SCAN it rests on a shallow trap, whose electrons the band may take in a larger cell.", "notes": ["The defect was undone at 73 minima of charge +1, and the film gained under 0.05 eV at each."], "run_times": ["rough r²SCAN relaxations of a search, in our DFT code, 76 runs (169 atoms): 24 to 63 s each on one H200.", "r²SCAN single points at the search's sites, with the search for lower states, in our DFT code, 4 runs (169 atoms): 88 to 108 s each on one H200.", "r²SCAN relaxation and single point, in our DFT code, 9 runs (169 atoms): 13 to 21 s each on one H200.", "single points in HSE06, DD-PBE0, HISS, with the search for lower states, in our DFT code, 21 runs (168 to 169 atoms): 37 to 73 s each on one H200.", "HSE06 relaxation and single point, in our DFT code, 10 runs (168 to 169 atoms): 21 to 31 s each on one H200.", "r²SCAN relaxation and single point, in our DFT code, 8 runs (168 to 169 atoms): 166 to 627 s each on 8 vCPUs (AMD EPYC, Intel Xeon).", "rough r²SCAN relaxations of a search, in our DFT code, 108 runs (168 to 169 atoms): 61 to 2,601 s each on 4 vCPUs (AMD EPYC, Intel Xeon).", "single points in r²SCAN, HSE06, DD-PBE0, HISS, with the search for lower states, in our DFT code (168 atoms): 124 s on one H200.", "single points in HSE06, with the search for lower states, in our DFT code (168 atoms): 36 s on one H200.", "the whole cell's rough r²SCAN force constants, by finite differences, in our DFT code, 18 runs (169 atoms): 124 to 186 s each on one H200.", "r²SCAN saddle search and single point, in our DFT code, 11 runs (169 atoms): 13 to 21 s each on one H200.", "HSE06 saddle search and single point, in our DFT code, 11 runs (169 atoms): 31 to 43 s each on one H200.", "the molecule H₂ in each method, in our DFT code (2 atoms): 141 s on 8 vCPUs (AMD EPYC).", "r²SCAN saddle search and single point, in our DFT code, 10 runs (169 atoms): 214 to 454 s each on 8 vCPUs (AMD EPYC, Intel Xeon).", "single points in HSE06, DD-PBE0, HISS, with the search for lower states, in our DFT code, 12 runs (169 atoms): 39 to 56 s each on one H100.", "HSE06 saddle search and single point, in our DFT code, 10 runs (169 atoms): 31 to 84 s each on one H100.", "the whole cell's rough r²SCAN force constants, by finite differences, in our DFT code, 10 runs (169 atoms): 138 to 193 s each on one H100.", "HSE06 relaxation and single point, in our DFT code (169 atoms): 37 s on one H100.", "r²SCAN force constants by finite differences, in our DFT code, 9 runs (169 atoms): 11 to 25 s each on one H200.", "single points in HSE06, DD-PBE0, HISS, with the search for lower states, in our DFT code, 2 runs (169 atoms): 791 to 979 s each on 16 vCPUs (AMD EPYC, Intel Xeon).", "HSE06 relaxation and single point, in our DFT code, 3 runs (169 atoms): 395 to 1,574 s each on 16 vCPUs (AMD EPYC, Intel Xeon).", "r²SCAN force constants by finite differences, in our DFT code, 3 runs (169 atoms): 513 to 949 s each on 8 vCPUs (Intel Xeon)."]}